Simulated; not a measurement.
{"formula": "MgNi2P", "space_group": "Pnma", "property": "Raman spectrum", "method": {"name": "harmonic modes at Γ, from force constants by perturbation theory in r²SCAN", "program": "The DFT code, with our own scripts for the modes and their symmetries", "known_error": "In our tests on 8 metals, half of 23 measured Raman lines were met within 2.1%, but three were 13 to 15% off."}, "notes": ["Only a few kinds of bond are examined in naming a mode's motion, so it may also stretch others.", "The lines' areas aren't calculated.", "The k-points can move a metal's low modes far: in our tests a denser mesh raised one by half in one metal, and made a large imaginary one real in another."], "caution": "Some of these results are doubtful; see the notes after them.", "values": {"lines_allowed_by_symmetry": 24, "strongest_line_cm-1": null, "strongest_line_percent_of_area": null, "strongest_line_efficiency_1e-9_per_cm_per_sr": null, "total_efficiency_1e-9_per_cm_per_sr": null, "lines": [{"frequency_cm-1": 107, "symmetry": "Ag", "kinetic_energy_and_motion": "Ni 79%"}, {"frequency_cm-1": 121, "symmetry": "B3g", "kinetic_energy_and_motion": "Ni 90%"}, {"frequency_cm-1": 139, "symmetry": "B1g", "kinetic_energy_and_motion": "Ni 99%"}, {"frequency_cm-1": 145, "symmetry": "B2g", "kinetic_energy_and_motion": "Ni 92%"}, {"frequency_cm-1": 149, "symmetry": "B3g", "kinetic_energy_and_motion": "Ni 91%"}, {"frequency_cm-1": 156, "symmetry": "B1g", "kinetic_energy_and_motion": "Ni 93%"}, {"frequency_cm-1": 169, "symmetry": "B3g", "kinetic_energy_and_motion": "Ni 71%, P 17%"}, {"frequency_cm-1": 186, "symmetry": "B2g", "kinetic_energy_and_motion": "Mg 51%, P 29%, Ni 20%"}, {"frequency_cm-1": 187, "symmetry": "Ag", "kinetic_energy_and_motion": "Ni 81%, P 16%"}, {"frequency_cm-1": 198, "symmetry": "Ag", "kinetic_energy_and_motion": "Mg 61%, Ni 20%, P 19%"}, {"frequency_cm-1": 216, "symmetry": "B1g", "kinetic_energy_and_motion": "Ni 80%, Mg 20%"}, {"frequency_cm-1": 228, "symmetry": "B1g", "kinetic_energy_and_motion": "Mg 70%, Ni 26%"}, {"frequency_cm-1": 235, "symmetry": "B3g", "kinetic_energy_and_motion": "Mg 74%, Ni 22%"}, {"frequency_cm-1": 237, "symmetry": "B2g", "kinetic_energy_and_motion": "Ni 75%, Mg 18%"}, {"frequency_cm-1": 252, "symmetry": "B2g", "kinetic_energy_and_motion": "Mg 71%, Ni 26%"}, {"frequency_cm-1": 256, "symmetry": "Ag", "kinetic_energy_and_motion": "Ni 78%"}, {"frequency_cm-1": 266, "symmetry": "Ag", "kinetic_energy_and_motion": "Mg 76%"}, {"frequency_cm-1": 270, "symmetry": "B2g", "kinetic_energy_and_motion": "Ni 75%"}, {"frequency_cm-1": 340, "symmetry": "Ag", "kinetic_energy_and_motion": "P 66%, Mg 19%; stretches Ni–P"}, {"frequency_cm-1": 375, "symmetry": "B1g", "kinetic_energy_and_motion": "P 95%; stretches Ni–P"}, {"frequency_cm-1": 379, "symmetry": "B3g", "kinetic_energy_and_motion": "P 73%, Ni 27%; stretches Ni–P"}, {"frequency_cm-1": 389, "symmetry": "B2g", "kinetic_energy_and_motion": "P 55%, Mg 41%"}, {"frequency_cm-1": 403, "symmetry": "Ag", "kinetic_energy_and_motion": "P 66%, Mg 19%; stretches Ni–P"}, {"frequency_cm-1": 404, "symmetry": "B2g", "kinetic_energy_and_motion": "P 89%; stretches Ni–P"}], "optical_modes_by_where_symmetry_allows_them": {"Raman": "7Ag + 5B1g + 7B2g + 5B3g", "infrared": "6B1u + 4B2u + 6B3u", "neither Raman nor infrared": "5Au"}}, "structure": {"cell": {"a": 6.405, "b": 6.294, "c": 4.98}, "sites": [["Mg", "4c", 0.0184, 0.25, 0.1268], ["Ni", "8d", 0.1742, 0.0535, 0.5995], ["P", "4c", 0.3738, 0.25, 0.8767]], "relaxed_in": "r²SCAN", "starting_structure": "a calculated one from the Materials Project"}, "ground_state": {"method": "r²SCAN", "program": "dft", "energy_above_hull_meV_per_atom": 0, "magnetic_order": "none"}, "notes_on_the_results": {"notes": ["In r²SCAN the crystal has no gap, so any laser would be in resonance.", "A separate calculation of its harmonic spectrum, by frozen waves, found no imaginary mode at its own wavevectors."]}, "run_times": {"this_property": ["r²SCAN DFPT Γ-point phonons with their ground state (16 atoms, 432 k-points): 57 min on 16 vCPUs (Intel Xeon)."]}}